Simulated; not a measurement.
{"formula": "Y6BTe5", "space_group": "C2/m", "property": "electric field gradients and quadrupole couplings", "method": {"name": "r²SCAN+rVV10", "program": "dft", "known_error": "In our tests on 74 crystals, 83 quadrupole couplings of various elements lay typically 10% from the measured ones, and within 25% four times in five, though small ones can be far off."}, "notes": ["The gradients are for atoms at rest. Vzz is the tensor's principal value of largest size. A coupling is the size of eQVzz/h, for the isotope's tabulated quadrupole moment Q (Stone, IAEA, INDC(NDS)-0833, 2021). A site's number counts its element's sites in the structure's order.", "Spin–orbit coupling is left out, which can move the gradients at and beside Te. In our tests it moved some heavy elements' by next to nothing, and Bi's in Bi₂Se₃ by over half."], "caution": "Some of these results are doubtful; see the notes after them.", "structure": {"cell": {"a": 7.445, "b": 12.795, "c": 7.373, "beta": 109.41}, "sites": [["Y", "4i", 0.2099, 0, 0.7722], ["Y", "8j", 0.2158, 0.1445, 0.2176], ["B", "2a", 0, 0, 0], ["Te", "2d", 0, 0.5, 0.5], ["Te", "4g", 0, 0.336, 0], ["Te", "4h", 0, 0.1795, 0.5]], "relaxed_in": "r²SCAN+rVV10", "starting_structure": "a guess, made by putting other elements into another crystal's structure, and relaxing or resizing it with learned potentials"}, "values": {"sites": {"Y1": {"Vzz_1e21_V_per_m2": -3.88, "asymmetry": 0.14}, "Y2": {"Vzz_1e21_V_per_m2": -4.41, "asymmetry": 0.15}, "B": {"Vzz_1e21_V_per_m2": 0.06, "asymmetry": 0.88, "Vzz_axis": "at 82° to its shortest bond (to Y)", "isotope": "11B", "quadrupole_coupling_size_MHz": 0.054, "highest_NQR_line_MHz": 0.03}, "Te1": {"Vzz_1e21_V_per_m2": 9.05, "asymmetry": 0.88}, "Te2": {"Vzz_1e21_V_per_m2": -3.95, "asymmetry": 0.13}, "Te3": {"Vzz_1e21_V_per_m2": -5.45, "asymmetry": 0.19}}}, "ground_state": {"method": "r²SCAN+rVV10", "program": "dft", "energy_above_hull_meV_per_atom": 0, "magnetic_order": "none"}, "notes_on_the_results": {"notes": ["By Löwdin's projections, B's p orbital along the axis of Vzz holds 0.94 electrons, and the two across it 0.95 each on average. These counts move charge from anions to cations, so they compare only between sites with like neighbours, and to about 0.03 electron. In our tests an imbalance of under 0.2 electron followed the gradient poorly.", "At Y1, Y2, Te1, Te2 and Te3, a coarser mesh of k-points may change the gradient by up to a quarter, or by 0.04 × 10²¹ V/m² where it is small.", "Where the asymmetry is near 1, Vzz's sign and axis say little."]}, "run_times": {"this_property": ["r²SCAN+rVV10 single point with electric field gradients, 2 runs (12 atoms): 20 s (288 k-points) and 32 s (576 k-points) on 16 vCPUs (AMD EPYC).", "r²SCAN+rVV10 single point (12 atoms, 288 k-points): 39 s on 16 vCPUs (Intel Xeon).", "Together these used 24 vCPU-minutes."]}}